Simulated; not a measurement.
{"formula": "ZnS", "space_group": "P6_3mc", "property": "the elastic constants, and the bulk, shear and Young's moduli, in a hybrid", "method": {"name": "small strains in a hybrid, starting from the crystal as relaxed in r²SCANh", "program": "dft", "run_in": "r²SCANh", "as_run": ["The DFT code strained the relaxed crystal in r²SCANh. Its stresses are corrected for a coarse k-mesh by runs of r²SCAN."], "in_general": "The crystal is strained slightly along each independent direction, in the hybrid that relaxed it and its own magnetic order. Each cell's atoms are relaxed on a coarse k-mesh, and r²SCAN's change of stress on a fine one corrects for that, except in a magnetic or correlated insulator, or where a strain nearly closes r²SCAN's gap. The moduli are Hill's means at 0 K. The DFT code relaxes the crystal and each strained cell's atoms, and gives the stresses. Our own scripts combine them and fit the constants."}, "notes": ["The DFT code strained the relaxed crystal in r²SCANh. Its stresses are corrected for a coarse k-mesh by runs of r²SCAN."], "structure": {"cell": {"a": 3.809, "c": 6.243}, "sites": [["Zn", "2b", "1/3", "2/3", 0], ["S", "2b", "1/3", "2/3", 0.3744]], "relaxed_in": "r²SCANh", "starting_structure": "a measured one from the Crystallography Open Database"}, "values": {"bulk_modulus_in_GPa": 79, "shear_modulus_in_GPa": 35, "Young's_modulus_in_GPa": 93}, "notes_on_the_results": {"notes": ["Elastic constants in GPa (atoms relaxed under strains of about 1%, x along a and y in the plane of a and b): C₁₁ = 129, C₁₂ = 59.7, C₁₃ = 45.8, C₃₃ = 153, C₄₄ = 29.9.", "A polycrystal, by Hill's mean: bulk modulus 79.2 GPa, shear modulus 35.5 GPa, Young's modulus 92.6 GPa, Poisson's ratio 0.31.", "Held at the hybrid's lattice and not its own, and with its atoms relaxed, r²SCAN gives a bulk modulus of 77.9 GPa and a shear modulus of 35.2 GPa."]}, "run_times": {"this_calculation": ["r²SCAN relaxation in a fixed cell for the elastic constants, 5 runs (4 atoms, 320 k-points): from 4 s (1 step) to 19 s (3 steps) on 4 vCPUs (AMD EPYC), summing to 55 s.", "r²SCANh relaxation in a fixed cell for the elastic constants, 4 runs (4 atoms, 75 k-points, 1 step): 8 to 17 s each on 16 vCPUs (AMD EPYC), summing to 50 s.", "r²SCAN single point for the elastic constants, 8 runs (4 atoms): from 1 s (75 k-points) to 4 s (320 k-points) on 4 vCPUs (AMD EPYC), summing to 19 s.", "Together these used 18 vCPU-minutes."]}}